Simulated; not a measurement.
{"series": "Knocking Ti, kicked with one shared ligand, off bare TiN(111), ending in Ti, along the normal, after a modification (N replaced by 3 Cl)", "what_changes": "the coverage, and with it the site", "about": "These values are gathered from the members' own records, and the series may have further members that aren't given here. A pair of members is compared in the methods that have both. The methods disagree on it if two put it in opposite orders, each by more than any stated margin, and it's otherwise too close to tell if one is within that margin. Signs are counted likewise. A percentage is null where the mean size is within the margin. Agreement between methods doesn't show that they're right.", "quantities": [{"quantity": "the frozen removal energy, in eV", "methods_and_checks": ["In VASP, on few k-points. The energy to take the kicked atoms far away with every atom frozen, theirs and the slab's, as single points on the r²SCAN structure. The slab and the free atoms are each neutral, and each the lowest that a few starting spins led to. The other methods start from r²SCAN's electronic states, and only rVV10 has long-range dispersion. Nothing relaxes, so it's more than a desorption energy. It can't be measured."], "members": [{"member": "1 in the cell, or 1.1 per nm²: TiCl from atom 93, with 4 bonds to N and Ti", "r²SCAN": 7.21, "r²SCAN+rVV10": 7.65, "PBEsol": 8.47, "RPBE": 6.52}, {"member": "3 in the cell, or 3.2 per nm²: TiCl from atom 89, with 6 bonds to Cl, N and Ti", "r²SCAN": 6.89, "r²SCAN+rVV10": 7.42, "PBEsol": 8.46, "RPBE": 6.05}], "agreement": {"margin": 0.1, "all methods": {"on_each_member's_sign": {"agree": 2, "disagree": 0}, "on_each_pair's_order": {"agree": 0, "disagree": 0, "too_close_to_tell": 1}}, "r²SCAN+rVV10 against r²SCAN": {"on_each_member's_sign": {"agree": 2, "disagree": 0}, "on_each_pair's_order": {"agree": 1, "disagree": 0}, "mean_difference": 0.485, "mean_absolute_difference_as_percent_of_the_mean_size": 6.9, "mean_absolute_difference_in_changes_between_members_as_percent_of_their_mean_size": 28.1}, "PBEsol against r²SCAN": {"on_each_member's_sign": {"agree": 2, "disagree": 0}, "on_each_pair's_order": {"agree": 0, "disagree": 0, "too_close_to_tell": 1}, "mean_difference": 1.42, "mean_absolute_difference_as_percent_of_the_mean_size": 20.1, "mean_absolute_difference_in_changes_between_members_as_percent_of_their_mean_size": 96.9}, "RPBE against r²SCAN": {"on_each_member's_sign": {"agree": 2, "disagree": 0}, "on_each_pair's_order": {"agree": 1, "disagree": 0}, "mean_difference": -0.765, "mean_absolute_difference_as_percent_of_the_mean_size": 10.9, "mean_absolute_difference_in_changes_between_members_as_percent_of_their_mean_size": 46.9}}}]}